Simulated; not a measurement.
{"formula": "Ag2SnSeS2", "space_group": "Cmc2_1", "property": "self-trapping of a carrier as a small polaron", "of": {"carrier": "electron"}, "method": {"name": "r²SCAN+rVV10 supercell at one k-point, searched from several distortions in PBEsol, with the carrier's self-interaction avoided by taking its energy from an orbital of the distorted, neutral cell and its forces from a run with a twentieth of it, and corrected for the cell's size", "program": "VASP 6.6.1, with our DFT code for the permittivities, and pydefect 0.10.1 for the correction", "known_error": "In 34 cases in oxides and halides, of which only three were free holes, it agreed with measurement on whether a carrier traps itself."}, "notes": ["A starting distortion around a single atom was calculated for Sn and Ag, and for no other element.", "The values leave out spin–orbit coupling.", "The remaining notes are on the crystal's structure and ground state.", "r²SCAN+rVV10 puts Cu's and Ag's filled d levels too high, so such a compound's gap is typically 0.6 to 1.1 eV too narrow, and can close."], "values": {"trapping_energy_eV": 0.0}, "structure": {"cell": {"a": 12.276, "b": 7.176, "c": 6.844}, "sites": [["Ag", "8b", 0.174, 0.1447, 0], ["Sn", "4a", 0, 0.3287, 0.4623], ["Se", "4a", 0, 0.3275, 0.8449], ["S", "8b", 0.164, 0.1797, 0.3644]], "relaxed_in": "r²SCAN+rVV10", "starting_structure": "a calculated one from the Alexandria database"}, "ground_state": {"method": "r²SCAN+rVV10", "program": "our DFT code", "energy_above_hull_meV_per_atom": 40, "magnetic_order": "none"}, "repeats": [{"of": "the study of self-trapping", "report": ["Self-trapping wasn't repeated, since no localised state was found."]}], "notes_on_the_results": {"notes": ["The supercell has 48 atoms, and its images lie 9.9 Å apart. In that cell, at one mean-value k-point, away from Γ, VASP relaxed three starting distortions with PBEsol, in which none bound the electron, and then the likeliest that hadn't stayed localised with r²SCAN+rVV10. In r²SCAN+rVV10, at that k-point, the undistorted cell's lowest empty orbital is 35% on S, 25% on Se, 23% on Sn and 17% on Ag, counting only what lies within spheres about the atoms, which would miss much of it if it is s-like.", "No self-trapped electron was found. Held on and around one Sn (one with 2 S and 2 Se neighbours), it costs 0.7 eV more than a free one in PBEsol. From the likeliest other starting structure it spread too far to count as localised in both functionals, even when the forces that it exerts on the atoms were artificially increased. So the trapping energy is given as 0. A large polaron, wider than the cell, isn't ruled out."]}, "run_times": {"this_property": ["Our DFT code, r²SCAN single point, 2 runs (12 atoms): 15 s (36 k-points) and 34 s (128 k-points) on 4 vCPUs (AMD EPYC).", "Our DFT code, r²SCAN single point with band energies (12 atoms, 96 k-points, bands at 92 k-points): 16 s on 16 vCPUs (AMD EPYC).", "Our DFT code, r²SCAN single point with band energies (12 atoms, 96 k-points, bands at 4 k-points): 20 s on 4 vCPUs (AMD EPYC).", "Our DFT code, r²SCAN DFPT permittivity and Born charges with their ground state (12 atoms, 36 k-points): 4.0 min on 16 vCPUs (Intel Xeon).", "Our DFT code, r²SCAN DFPT Γ-point phonons with their ground state (12 atoms, 36 k-points): 17 min on 16 vCPUs (Intel Xeon).", "pydefect, finite-size charge corrections, 2 runs: 3 s each on 4 vCPUs (AMD EPYC)."]}}